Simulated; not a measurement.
{"formula": "Pd2Cu3Zn4", "space_group": "C2/m", "property": "optical response and colour of a metal", "method": {"name": "r²SCAN", "program": "dft", "known_error": "In our tests on 21 metals, its reflectance near 633 nm missed the measured one by 4 percentage points in the median, but by 19 to 28 in copper, TiN and AuAl₂, and in an earlier test by 38 in VN."}, "notes": ["The spectrum is that of independent particles, without local fields or spin–orbit coupling. The free electrons' damping isn't calculated, but taken as 0.1 eV. The transitions between bands are smeared by 0.1 eV, and their lifetimes, which would smooth peaks and dips, are left out.", "A reflectance is a flat surface's at normal incidence, and the colour is that of its mirror reflection in daylight. They and ε are means over polarisations. The film is free-standing and has that mean ε, and the sunlight is AM1.5G. The sphere is far smaller than the wavelength, and a value for a range is a mean over photon energy.", "r²SCAN puts the filled d bands of Cu too high, so any transitions from them begin too low, in a true metal by some tenths of an eV.", "The lowest plasmon is taken as the first energy at which ε₁ rises through zero with an ε₂ under 2, or under 5 if that zero is sharp. The strongest peak of energy loss can lie far higher. Over 8 eV ε₁ often grazes zero, so the plasmon can be many eV wide, and another zero could have counted. Its energy hasn't been tested against measurement."], "structure": {"cell": {"a": 8.05, "b": 3.827, "c": 7.907, "beta": 104.58}, "sites": [["Pd", "4i", 0.3322, 0, 0.7813], ["Cu", "2a", 0, 0, 0], ["Cu", "4i", 0.3367, 0, 0.4419], ["Zn", "4i", 0.0098, 0, 0.341], ["Zn", "4i", 0.3357, 0, 0.1132]], "relaxed_in": "r²SCAN", "starting_structure": "a calculated one from the Alexandria database"}, "values": {"unscreened_plasma_energy_of_free_electrons_eV": 7.65, "least_unscreened_plasma_energy_over_polarisations_eV": 6.7, "polarisation_of_plasmon_and_onset": "in the direction in which the crystal conducts best", "lowest_plasmon_eV": 10.51, "interband_onset_eV": null, "reflectance_percent": {"450 nm": 47, "550 nm": 72, "633 nm": 84, "650 nm": 85}, "permittivity_at_633_nm": {"ε1": -15, "ε2": 6.2}, "interband_ε2": {"0.5 eV": 46, "0.75 eV": 23, "1 eV": 23, "1.25 eV": 17, "1.5 eV": 15, "2 eV": 5.2, "3 eV": 6.7, "5 eV": 6.1}, "plasmonic_quality_−ε1/ε2_at_633_nm": 2.5, "colour_CIELAB": {"L*": 88, "a*": 2, "b*": 22, "C*": 22}, "sunlight_absorbed_by_an_opaque_piece_percent": 23, "daylight_through_a_10_nm_film_percent": 47, "width_of_hyperbolic_range_eV": 0.0, "absorption_of_a_small_sphere_in_water_um2_per_um3": {"400 to 700 nm": 30, "700 to 1350 nm": 2.1}, "mean_interband_ε2_from_800_to_2500_nm": 22}, "ground_state": {"method": "r²SCAN", "program": "dft", "energy_above_hull_meV_per_atom": 26, "magnetic_order": "none"}, "notes_on_the_results": {"notes": ["The free electrons' plasma energy is 7.65 eV (8.6 at 14° from a, 7.6 along b and 6.7 at 29° from c). The plasmon is given for light polarised in the direction in which the crystal conducts best. With the transitions between bands, the lowest plasmon lies at 10.51 eV, where that polarisation's ε₁ rises through zero and ε₂, with the free electrons' part, is 1.9.", "Up to 8 eV, the mean ε₂ of the transitions between bands has a local peak of 9.1 at 3.9 eV. For light polarised in the direction in which the crystal conducts best, the ε₂ of the transitions between bands is already over 1 at 0.3 eV, the lowest energy that is looked at, so no onset is given. A clear window, in which it stays under 1 just above the plasmon, is looked for only where the plasmon lies under 5 eV.", "At 633 nm, depending on the polarisation, the reflectance runs from 80 to 90%, a contrast of 10 points.", "Between 0.5 and 5 eV, a small sphere of it in water absorbs with its most prominent peak at 2.72 eV, where its cross-section for each volume is 48 μm² per μm³ and ε is −2.8 + 5.7i for the polarisation that absorbs most. By 5 eV that cross-section has risen further, to 83. The sphere's plasmon needs ε₁ near −3.5 and a small ε₂.", "From 3.20 eV to 3.83 eV, ε₁ is negative for one polarisation and positive for another. But to count as hyperbolic it has to be larger in size than ε₂ in both, and no such range is 0.05 eV wide. Within that stretch it comes nearest at 3.68 eV, where ε is −0.85 + 8.9i at 9° from a and 0.82 + 8.6i nearly perpendicular to the ab plane."]}, "run_times": {"this_property": ["r²SCAN single point with independent-particle optics (9 atoms, 576 k-points, 288-point k-mesh for the optics, 121 bands, k·p interpolation between the k-points): 3.1 min on 4 vCPUs (AMD EPYC)."]}}